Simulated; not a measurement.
{"formula": "Cd(BF4)F", "space_group": "C2/c", "property": "orbital make-up of the electronic states", "method": {"name": "r²SCAN, with Löwdin's projections of the states", "program": "our DFT code", "known_error": "In our tests on 61 crystals, our DFT code and VASP agreed within 0.05 eV on a centre and 1 point on a share nine times in ten, but another choice of orbitals often changes a share by 10 to 60% of itself, and typically moves a centre by 0.1 eV, or by 0.3 for an early metal's d and 0.7 for a metal's p."}, "notes": ["Our DFT code projects the states on free atoms' orbitals, made orthogonal by Löwdin's method, and our own script averages over energy, so counts and shares are approximate.", "A shell's centre is the mean energy of the middle 80% of its filled states, over all its element's atoms, and its marks are the means around their 10% and 90% points. Its count includes its share of the bonds, so a formally empty shell has one too.", "What a shell has below the lowest energy that is counted, as in the 2s bands of N, O and F, is left out, so its count can be short.", "In our tests against measurement (in arXiv:1505.05245 and arXiv:2007.11150), r²SCAN put the d states of Zn and Cd 1.6 to 3.2 eV too high.", "Energies are from the valence-band top, and states are counted down to −12 eV, or −17 for Cd 4d. A shell may have gaps between its marks, so its centre is a mean and needn't be a level. Weight in a distant band can pull a mark far out, and the centre too.", "The shares of the highest filled and the lowest empty state are means over any states that are degenerate with them. Those within 0.3 eV can differ, since a flatter band nearby can outweigh that state.", "The remaining notes are on the crystal's structure and ground state.", "The gap of a halide in r²SCAN is typically 25 to 35% too narrow, by our tests."], "caution": "Some of these results are doubtful; see the notes after them.", "values": {"filled_shells": {"Cd 4d": {"electrons_per_atom": 9.9, "centre_eV": -4.86, "lower_mark_eV": -6.0, "upper_mark_eV": -2.7}, "B 2p": {"electrons_per_atom": 0.8, "centre_eV": -5.39, "lower_mark_eV": -6.2, "upper_mark_eV": -3.4}, "F 2p": {"electrons_per_atom": 5.6, "centre_eV": -2.79, "lower_mark_eV": -6.2, "upper_mark_eV": -0.8}}, "shares_within_0.3_eV_of_the_valence_band_top_percent": {"F 2p": 68, "Cd 4d": 25, "the rest": 7}, "shares_within_0.3_eV_of_the_conduction_band_bottom_percent": {"F 2p": 5, "B 2p": 1, "the rest": 94}, "shares_of_the_highest_filled_state_percent": {"F 2p": 69, "Cd 4d": 25, "the rest": 6}, "shares_of_the_lowest_empty_state_percent": {"F 2p": 4, "the rest": 96}}, "structure": {"cell": {"a": 7.99, "b": 7.319, "c": 7.918, "beta": 120.42}, "sites": [["Cd", "4a", 0, 0, 0], ["B", "4e", 0, 0.4082, 0.25], ["F", "4e", 0, 0.9098, 0.25], ["F", "8f", 0.0219, 0.2977, 0.4053], ["F", "8f", 0.1642, 0.4815, 0.8158]], "relaxed_in": "r²SCAN", "starting_structure": "a calculated one from the Alexandria database"}, "ground_state": {"method": "r²SCAN", "program": "our DFT code", "energy_above_hull_meV_per_atom": 47, "magnetic_order": "none"}, "notes_on_the_results": {"notes": ["The rest of the states lies in shells that aren't named, such as most elements' outer s, or in no orbital, as between the atoms. At the conduction-band bottom it is so large that the named shells are a poor description. Most metals' empty p shells aren't projected on, so their neighbours' counts and shares take in part of that weight."]}, "run_times": {"this_property": ["Our DFT code, r²SCAN single point with density of states (14 atoms, 5×5×5 k-mesh, 11×11×11 k-mesh for the density of states): 15 s on 16 vCPUs (AMD EPYC)."]}}